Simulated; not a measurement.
{"title": "Ni dissolved in Mo₂C", "series": ["Guests in Mo₂C, between the sites", "Guests in Mo₂C, on the C site", "Guests in Mo₂C, on the Mo site", "Ni in conducting carbides, between the sites", "Ni in conducting carbides, on a metal's site", "Ni in conducting carbides, on a non-metal's site"], "method": "Plane-wave PAW DFT in our DFT code, in a neutral periodic cell of the ideal crystal, of fixed size, at 0 K, with no zero-point energy or spin–orbit coupling. The learned potential PET-OMat-S 1.0 proposed starting structures, and gives none of the values. r²SCAN relaxed them with quicker settings: a 2×2×2 k-mesh, a smearing of 0.2 eV, coarser grids, larger cores for a host's late metals, and plane waves that fade out around 390 eV. r²SCAN's energies are single points at those structures, on a 6×6×5 mesh (interpolated from a coarser one) with that cutoff at 510 eV and a search for lower electronic and magnetic states, and are extrapolated from a smearing of 0.1 eV to none. PBEsol, RPBE and optB86b-vdW gave single points on the coarse mesh, with spin only where r²SCAN has moments and with those structures stretched to each one's own lattice, and take r²SCAN's correction for the mesh.", "definitions": "A solution energy is that of putting one guest atom in the crystal, and is positive where that costs energy. The guest comes from face-centred cubic Ni, whose atoms' moments, in μB, are 0.7 in r²SCAN, 0.6 in PBEsol, 0.7 in RPBE and 0.6 in optB86b-vdW. A removed host atom goes to a reservoir at either of two limits. Each is where the host meets that pure element (body-centred cubic Mo; diamond) or, if that comes first, where the other element's vacancies cost nothing. Each method has its own limits, which are named as in r²SCAN. These are outer bounds, which ignore antisites, the host's other compounds and any that the guest would form. A relaxation volume is by how much the defect would swell the crystal at a fixed shape (which the bulk modulus also assumes), from the cell's pressure. The strain energy is roughly what that swelling would take off the solution energy, and hasn't been taken off. A route's highest saddle includes the making of any vacancy, and so is its activation energy in equilibrium, along its easiest direction. Routes and sites that aren't listed aren't compared, and may be lower.", "known_errors": "These solution energies haven't been checked against measurements. Interstitials' barriers in compounds haven't been checked against measurements. In compounds, activation energies were on average 51% off the measured ones, and 9 of 10 were too high. That misses our mark for the values. In tests, a final mesh 1.6 times as dense moved 9 solution energies by 0.03 eV on average (0.9% of their size, and 0.06 eV at most). Cells of twice the size moved 15 solution energies by 0.05 eV on average (1.4% of their size, and 0.19 eV at most). VASP in our DFT code's place moved 9 solution energies by 0.01 eV on average (0.3% of their size, and 0.03 eV at most).", "doubts": ["Some of these results are doubtful; see the notes after them."], "host": {"name": "Mo₂C", "structure": "anti-α-PbO₂ type", "space_group": "Pbcn (60)", "r²SCAN lattice constants, Å": [4.725, 6.052, 5.209], "r²SCAN bulk modulus, GPa": 308, "supercell": "144 sites, at least 12.05 Å from their images", "formation energy, eV per atom": {"r²SCAN": -0.17, "PBEsol": -0.2, "RPBE": -0.18, "optB86b-vdW": -0.19}, "r²SCAN mean Bader charges, e": {"Mo": 0.8, "C": -1.61}, "r²SCAN chemical potentials, in eV from the pure elements'": {"Mo-rich": {"Mo": 0.0, "C": -0.51}, "C-rich": {"Mo": -0.25, "C": 0.0}}}, "sites": {"on the Mo site": {"solution energy, eV": {"against pure Mo": {"r²SCAN": 1.14, "PBEsol": 1.18, "RPBE": 1.09, "optB86b-vdW": 1.13}, "Mo-rich": {"r²SCAN": 1.14, "PBEsol": 1.18, "RPBE": 1.09, "optB86b-vdW": 1.13}, "C-rich": {"r²SCAN": 0.88, "PBEsol": 0.88, "RPBE": 0.81, "optB86b-vdW": 0.85}}, "agreement": "r²SCAN, PBEsol, RPBE and optB86b-vdW put its value against pure Mo from 1.09 to 1.18 eV, a spread of 8% of r²SCAN's value.", "in r²SCAN": {"guest's nearest atoms' distances, Å": {"C": [2.0, 2.01, 2.04]}, "guest's Bader charge, e": 0.26, "guest's Bader volume, Å³": 11.3, "guest's moment, μB": 0.0, "relaxation volume, Å³": -3.6, "those distances in the perfect crystal, Å": {"C": [2.1, 2.1, 2.13]}, "guest's distance from the site, Å": 0.06, "largest move of a host atom, Å": 0.15, "strain energy of the fixed cell, eV": 0.01, "atoms around the guest (x y z from it, Å)": "C 1.06 -1.50 -0.81; C -1.18 1.38 -0.86; C -1.14 -0.09 1.69; Mo 2.28 -0.06 -1.74; Mo -2.38 1.41 0.86; Mo -0.01 1.42 -2.55; Mo 2.37 1.47 0.88; Mo 2.34 -1.60 0.82; Mo -0.06 2.96 0.02; Mo -0.01 1.38 2.62; Mo -2.37 -1.58 0.88; Mo -2.45 0.01 -1.76; Mo -0.04 -1.61 -2.58; Mo -0.05 -3.06 0.02; Mo -0.08 -1.61 2.66"}}, "on the C site": {"solution energy, eV": {"against pure C": {"r²SCAN": 3.8, "PBEsol": 3.94, "RPBE": 3.8, "optB86b-vdW": 3.79}, "Mo-rich": {"r²SCAN": 3.3, "PBEsol": 3.33, "RPBE": 3.25, "optB86b-vdW": 3.24}, "C-rich": {"r²SCAN": 3.8, "PBEsol": 3.94, "RPBE": 3.8, "optB86b-vdW": 3.79}}, "agreement": "r²SCAN, PBEsol, RPBE and optB86b-vdW put its value against pure C from 3.79 to 3.94 eV, a spread of 4% of r²SCAN's value.", "in r²SCAN": {"guest's nearest atoms' distances, Å": {"Mo": [2.27, 2.27, 2.3, 2.3, 2.35, 2.35]}, "guest's Bader charge, e": -0.98, "guest's Bader volume, Å³": 12.8, "guest's moment, μB": 0.0, "relaxation volume, Å³": 9.5, "those distances in the perfect crystal, Å": {"Mo": [2.1, 2.1, 2.1, 2.1, 2.13, 2.13]}, "guest's distance from the site, Å": 0.13, "largest move of a host atom, Å": 0.28, "strain energy of the fixed cell, eV": 0.05, "atoms around the guest (x y z from it, Å)": "Mo -1.38 1.43 1.09; Mo 1.38 1.43 -1.09; Mo -1.32 -0.06 -1.88; Mo 1.32 -0.06 1.88; Mo -1.15 -1.81 0.96; Mo 1.16 -1.81 -0.95; C 0.00 1.37 -2.65; C 0.00 1.37 2.65"}}, "added, as an interstitial": {"solution energy, eV": {"r²SCAN": 3.13, "PBEsol": 3.1, "RPBE": 3.18, "optB86b-vdW": 3.01}, "agreement": "r²SCAN, PBEsol, RPBE and optB86b-vdW put it from 3.01 to 3.18 eV, a spread of 5% of r²SCAN's value.", "in r²SCAN": {"form": "The guest lies off the sites, 1.97 Å from the nearest.", "guest's nearest atoms' distances, Å": {"C": [2.05, 2.52], "Mo": [2.29, 2.3, 2.31, 2.34, 2.42, 2.43]}, "guest's Bader charge, e": -0.45, "guest's Bader volume, Å³": 10.8, "guest's moment, μB": 0.0, "relaxation volume, Å³": 11.2, "atoms around the guest (x y z from it, Å)": "C -2.05 0.04 -0.07; Mo -1.12 1.81 0.84; Mo -1.09 0.01 -2.03; Mo -1.19 -1.73 0.96; Mo 1.49 -0.02 1.81; Mo 1.44 1.68 -0.99; Mo 1.50 -1.61 -1.04; C 2.52 0.06 -0.08; C 0.16 -1.49 2.56; C 0.18 -2.97 -0.07; C 0.21 -1.49 -2.70; C 0.21 3.14 -0.09", "strain energy of the fixed cell, eV": 0.07}}}, "compared": {"Mo-rich": {"lowest of these sites": {"r²SCAN": "Mo site", "PBEsol": "Mo site", "RPBE": "Mo site", "optB86b-vdW": "Mo site"}, "each route's highest saddle over the guest on its lowest site, eV": {"as an interstitial": {"r²SCAN": 3.44, "PBEsol": 3.52, "RPBE": 3.57, "optB86b-vdW": 3.44}, "by Mo vacancies": {"r²SCAN": 4.92, "PBEsol": 5.34, "RPBE": 4.87, "optB86b-vdW": 5.08}}, "lowest of these routes": {"r²SCAN": "as an interstitial", "PBEsol": "as an interstitial", "RPBE": "as an interstitial", "optB86b-vdW": "as an interstitial"}}, "C-rich": {"lowest of these sites": {"r²SCAN": "Mo site", "PBEsol": "Mo site", "RPBE": "Mo site", "optB86b-vdW": "Mo site"}, "each route's highest saddle over the guest on its lowest site, eV": {"as an interstitial": {"r²SCAN": 3.69, "PBEsol": 3.82, "RPBE": 3.85, "optB86b-vdW": 3.72}, "by Mo vacancies": {"r²SCAN": 4.67, "PBEsol": 5.03, "RPBE": 4.6, "optB86b-vdW": 4.8}}, "lowest of these routes": {"r²SCAN": "as an interstitial", "PBEsol": "as an interstitial", "RPBE": "as an interstitial", "optB86b-vdW": "as an interstitial"}}}, "notes_on_the_results": {"doubts": ["The route by Mo vacancies has doubts, which its own record lists."]}, "run_times": ["r²SCAN relaxation of the perfect supercell, in our DFT code (144 atoms): 133 s on 16 vCPUs (AMD EPYC).", "r²SCAN single points at the full cutoff, on the fine mesh with a search for lower electronic states, and on the coarse mesh, in our DFT code, 6 runs (144 to 145 atoms): 630 to 1,135 s each on 32 vCPUs (AMD EPYC, Intel Xeon).", "single points in PBEsol, RPBE, optB86b-vdW, in our DFT code, 4 runs (144 to 145 atoms): 348 to 1,260 s each on 8 vCPUs (AMD EPYC).", "relaxations of a reference crystal or molecule in each functional, in our DFT code, 8 runs (1 to 12 atoms): 5 to 75 s each on 8 vCPUs (AMD EPYC).", "a search for single sites' forms with the learned potential PET-OMat-S 1.0, which only proposes structures, 2 runs (144 atoms): 68 to 95 s each on 4 vCPUs (Intel Xeon).", "r²SCAN relaxations of one site, in our DFT code, 2 runs (144 atoms): 560 to 1,050 s each on 8 vCPUs (AMD EPYC).", "a search for forms and paths with the learned potential PET-OMat-S 1.0, which only proposes structures (145 atoms): 2,453 s on 8 vCPUs (AMD EPYC).", "a stretch of the search for the lowest path, which is many r²SCAN relaxations and elastic bands, in our DFT code, 3 runs (145 atoms): 609 to 3,072 s each on 16 vCPUs (AMD EPYC).", "single points in HSE06, in our DFT code (145 atoms): 82 s on one H200."]}